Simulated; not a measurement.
{"guest": "Ag", "face": "tetragonal MoSi₂(112)", "about": "Ag in place of Si, from the face inwards. That bears on whether it gathers at the face of a growing film of MoSi2, or is buried in it. The face was cut from the crystal with a = 3.22, c = 7.87 Å, with Si outermost. Its outer atoms shift off their symmetric places, in patterns that lie within 0.02 eV a cell of one another.", "method": "Plane-wave PAW DFT in VASP 6.6.1, with its usual datasets at 450 eV. rev-vdW-DF2 made the structures, from the proposals of the learned potential PET-MAD. RPBE, BEEF-vdW and r²SCAN+rVV10 are single points on those, with all lengths scaled to each one's own lattice. The face is an ideal one, in a small cell with no other defect, and energies are electronic unless they say otherwise. The slab is Mo20Si48, 10.3 Å thick with its lowest 20 atoms held, in a cell of 0.83 nm² by 24 Å. Its k-mesh is 3×2 shifted for structures and 4×4 shifted for energies, which are extrapolated from a Gaussian smearing of 0.2 eV, and have a dipole correction. The slab's runs have no spin, and each state was tested for a magnet from one start in rev-vdW-DF2. As the clean slab relaxed, an atom moved by 0.34 Å from the ideal cut. Against rev-vdW-DF2's, lengths are +0.5% in RPBE, +0.0% in BEEF-vdW, -0.5% in r²SCAN+rVV10. The guest is counted from solid Ag, and the atom that it replaces from solid Si, which needn't be in equilibrium with this compound.", "search": "One Si atom was replaced in each of 4 of its planes. At each site, PET-MAD relaxed 32 starts up to 1.5 Å off the site, and DFT the lowest one or two that stayed within 2.4 Å of it and left the other atoms on theirs. Any structure in which whole planes of the film had slid was set aside, even if lower, since these values are for the unfaulted film. The guest may be lower between the atoms, on top of the face, or where a neighbour has filled the site, none of which is sought here, and nor is any barrier.", "known_errors": ["Our check against measurements, mostly quoted ones, had only lone atoms in pure metals, with no halogen and only two on a lattice site. It added the interstitials' zero-point energies. For the deepest H's energy against the enthalpy of solution in the bulk, in 14 cases (H), rev-vdW-DF2 was off by a mean 0.11 eV (24% of their mean size), and by 21% in the changes between them, which met our mark. The first figure is 42% in RPBE, 52% in BEEF-vdW and 23% in r²SCAN+rVV10. For the face's state against the deepest, beside the enthalpy of segregation, in 15 cases (C, S, Si and H), rev-vdW-DF2 was off by a mean 0.29 eV (23% of their mean size), and by 56% in the changes between them, which missed our mark. The first figure is 25% in RPBE, 25% in BEEF-vdW and 30% in r²SCAN+rVV10. Those on a lattice site were off by 0.70 eV (50%) and 0.75 eV (79%), against measurements that we had marked beforehand as weak.", "In random samples, the differences between a case's states and tops moved by a mean 0.01 eV (1% of their mean size) and at most 0.10 eV, in 174 cases, with two more k-points each way in rev-vdW-DF2. Lone atoms' formation energies then moved by a mean 0.01 eV (1% of their mean size) and at most 0.14 eV, in 171 cases. The Bader charges' grid wasn't tested.", "Our DFT code, a second code with its own datasets, differed on the energies between states and tops by a mean 0.02 eV (1% of their mean size) and at most 0.14 eV, in 122 cases, and in r²SCAN+rVV10 by a mean 0.02 eV (1% of their mean size) and at most 0.15 eV, in 122 cases. It didn't repeat the formation energies.", "On lattice sites, a larger slab moved those differences in rev-vdW-DF2 by a mean 0.11 eV (13% of their mean size) and at most 0.53 eV, in 18 cases, and the formation energies by a mean 0.09 eV (5% of their mean size) and at most 0.59 eV, in 20 cases.", "Between the atoms, a larger slab moved those differences in rev-vdW-DF2 by a mean 0.08 eV (4% of their mean size) and at most 0.37 eV, in 9 cases, and the formation energies by a mean 0.05 eV (4% of their mean size) and at most 0.20 eV, in 9 cases.", "With three times the starts, on the same potential, 1 of 119 states and 1 of 15 tops were new or over 0.05 eV lower."], "sites": [{"site_under_the_outermost_atoms_Å": 0.0, "the_guest_lies": "in the site", "formation_energy_eV": {"rev-vdW-DF2": 0.69, "RPBE": 0.54, "BEEF-vdW": 0.59, "r²SCAN+rVV10": 0.85, "range": "0.31 eV, 46% of their mean size", "signs": "agree"}, "energy_over_that_at_4.4_Å_eV": {"rev-vdW-DF2": -2.23, "RPBE": -2.52, "BEEF-vdW": -2.61, "r²SCAN+rVV10": -2.36, "range": "0.38 eV, 16% of their mean size", "signs": "agree"}, "in_rev-vdW-DF2": {"move_off_the_site_Å": 0.53, "height_over_the_clean_face's_outermost_atoms_Å": 0.48, "nearest_neighbours_Å": {"Si": [2.67, 2.68, 2.88, 3.2, 3.21], "Mo": [2.84, 2.89]}, "bader_charge_e": -0.08, "largest_move_of_a_film_atom_Å": 0.25, "it_and_its_neighbours_Å": "Ag 0.00 0.00 0.48; Si 2.22 1.16 -0.42; Si -2.24 1.17 -0.42; Mo -0.01 2.30 -1.18; Si -0.01 -0.01 -2.40; Mo -0.01 -2.34 -1.20; Si 2.23 -1.10 -1.53; Si -2.24 -1.10 -1.53"}}, {"site_under_the_outermost_atoms_Å": 0.5, "the_guest_lies": "in the site", "formation_energy_eV": {"rev-vdW-DF2": 0.55, "RPBE": 0.48, "BEEF-vdW": 0.54, "r²SCAN+rVV10": 0.66, "range": "0.18 eV, 32% of their mean size", "signs": "agree"}, "energy_over_that_at_4.4_Å_eV": {"rev-vdW-DF2": -2.37, "RPBE": -2.58, "BEEF-vdW": -2.67, "r²SCAN+rVV10": -2.55, "range": "0.30 eV, 12% of their mean size", "signs": "agree"}, "in_rev-vdW-DF2": {"move_off_the_site_Å": 0.62, "height_over_the_clean_face's_outermost_atoms_Å": 0.15, "nearest_neighbours_Å": {"Si": [2.56, 2.57, 2.73, 3.04], "Mo": [2.87, 2.88]}, "bader_charge_e": -0.2, "largest_move_of_a_film_atom_Å": 0.26, "it_and_its_neighbours_Å": "Ag 0.00 0.00 0.15; Si 2.21 -1.28 -0.03; Si -2.22 -1.27 -0.02; Si -0.01 2.11 -1.58; Mo -2.34 1.01 -1.17; Mo 2.35 1.02 -1.17; Si 0.00 -2.40 -1.72"}}, {"site_under_the_outermost_atoms_Å": 2.5, "the_guest_lies": "in the site", "formation_energy_eV": {"rev-vdW-DF2": 2.78, "RPBE": 2.92, "BEEF-vdW": 3.07, "r²SCAN+rVV10": 3.05, "range": "0.29 eV, 10% of their mean size", "signs": "agree"}, "energy_over_that_at_4.4_Å_eV": {"rev-vdW-DF2": -0.14, "RPBE": -0.14, "BEEF-vdW": -0.14, "r²SCAN+rVV10": -0.16, "range": "0.02 eV, 14% of their mean size", "signs": "agree"}, "in_rev-vdW-DF2": {"move_off_the_site_Å": 0.13, "height_over_the_clean_face's_outermost_atoms_Å": -2.38, "nearest_neighbours_Å": {"Si": [2.46, 2.56, 2.61, 2.65, 2.68], "Mo": [2.72, 2.74, 2.74, 2.76, 2.77]}, "bader_charge_e": -0.43, "largest_move_of_a_film_atom_Å": 0.27, "it_and_its_neighbours_Å": "Ag 0.00 0.00 -2.38; Si -0.48 -0.06 0.03; Si -0.01 -2.21 -3.67; Si 2.22 -1.12 -1.57; Si -0.01 2.31 -3.67; Si -2.31 -1.10 -1.58; Mo -0.03 2.40 -1.08; Mo -0.03 -2.37 -1.01; Mo -0.01 0.09 -5.11; Mo 2.34 1.28 -3.09; Mo -2.36 1.27 -3.08"}}, {"site_under_the_outermost_atoms_Å": 4.4, "the_guest_lies": "in the site", "formation_energy_eV": {"rev-vdW-DF2": 2.92, "RPBE": 3.06, "BEEF-vdW": 3.21, "r²SCAN+rVV10": 3.21, "range": "0.29 eV, 9% of their mean size", "signs": "agree"}, "in_rev-vdW-DF2": {"move_off_the_site_Å": 0.09, "height_over_the_clean_face's_outermost_atoms_Å": -4.29, "nearest_neighbours_Å": {"Si": [2.59, 2.6, 2.61, 2.63, 2.71, 3.09, 3.1], "Mo": [2.71, 2.74, 2.76, 2.77, 2.8]}, "bader_charge_e": -0.41, "largest_move_of_a_film_atom_Å": 0.17, "it_and_its_neighbours_Å": "Ag 0.00 0.00 -4.29; Si 2.25 -1.12 -3.69; Si -2.26 -1.12 -3.68; Si 0.00 -2.23 -5.66; Si 0.00 2.26 -5.65; Mo -0.01 -2.36 -2.96; Si -0.04 0.01 -1.58; Mo -0.01 2.41 -2.99; Mo 2.35 1.21 -5.06; Mo -2.36 1.21 -5.06; Mo -0.01 0.06 -7.09; Si -2.25 1.15 -2.51; Si 2.26 1.15 -2.51"}}], "run_times": ["rev-vdW-DF2 single points on a crystal at several volumes in VASP, 3 runs (1 to 3 atoms): 347 to 444 s each on 16 vCPUs (AMD EPYC).", "RPBE single points on a crystal at several volumes in VASP, 3 runs (1 to 3 atoms): 23 to 72 s each on 16 vCPUs (AMD EPYC).", "BEEF-vdW single points on a crystal at several volumes in VASP, 3 runs (1 to 3 atoms): 395 to 454 s each on 16 vCPUs (AMD EPYC).", "r²SCAN+rVV10 single points on a crystal at several volumes in VASP, 3 runs (1 to 3 atoms): 118 to 568 s each on 16 vCPUs (AMD EPYC).", "a search with the learned potential PET-MAD, 5 runs (68 atoms): 51 to 91 s each on 16 vCPUs (AMD EPYC).", "rev-vdW-DF2 relaxation of a slab in VASP, with the learned potential PET-MAD choosing the steps, 8 runs (68 atoms): 470 to 933 s each on 16 vCPUs (AMD EPYC, Intel Xeon).", "rev-vdW-DF2 single point on a slab in VASP, with Bader's charges by critic2, 5 runs (68 atoms): 613 to 792 s each on 16 vCPUs (AMD EPYC).", "RPBE, BEEF-vdW and r²SCAN+rVV10 single points on a slab in VASP, 5 runs (68 atoms): 2,355 to 5,053 s each on 16 vCPUs (AMD EPYC, Intel Xeon).", "rev-vdW-DF2 test for spin in VASP, 5 runs (68 atoms): 960 to 1,289 s each on 16 vCPUs (AMD EPYC, Intel Xeon)."]}